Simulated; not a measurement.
{"step": "NH2N* → NHN* + H*", "face": "Cu(111)", "about": "Part of a network of reactions for the thermal atomic layer deposition of Cu on itself. The slab was cut from the crystal at rev-vdW-DF2's lattice (a = 3.608 Å), and is 6.2 Å thick, with its lowest 50% of atoms held. In rev-vdW-DF2's tests of this slab with Cl, CO and an adatom, a finer k-mesh than the energies' moved an energy of adsorption by up to 0.02 eV (1.4%), a wider cell (where the site was the same) by 0.03 eV (2.2%), and more held layers by 0.04 eV (3.0%), where the percentages are of those energies' mean size.", "method": "Plane-wave PAW DFT in our DFT code. rev-vdW-DF2 made the structures and vibrations, from starts that learned potentials proposed, and r²SCAN+rVV10, optB88-vdW and RPBE are single points on those structures. optB88-vdW is close kin to rev-vdW-DF2, so their agreement shows little, and RPBE has no dispersion, so it binds large fragments too weakly. A star marks what is adsorbed. Each fragment is alone in its cell on a clean face, where a film that grows is crowded and rough. Energies are electronic, with no zero-point energy unless they say so. The slab is Cu64, with its lowest 32 atoms held, in a cell of 0.90 nm² by 22.5 Å, with a dipole correction. Its k-mesh is 2×2 shifted for structures and 4×4 shifted for energies, which are extrapolated from a Gaussian smearing of 0.2 eV. Each energy had a search for lower electronic states. rev-vdW-DF2's also tested for a magnet, and the other methods have spin only where it found one. Wavenumbers are with the slab held still, so by the reduced mass the stretch of a bond to one of its atoms is too low, by up to about half where that atom is much the lighter. Reactants and products are each at their lowest found, and apart, from runs that aren't among those timed here. Atoms count as bonded within 1.22 times the sum of their covalent radii plus 0.1 Å, and hollows of different stacking aren't told apart.", "search": "The learned potential PET-MAD began 18 scans and 40 guesses with the bonds half made, and refined the lowest, which it also tried at 24 other places. Another learned potential climbed from 32 copies of the lowest tops. DFT tried 3 of the lowest paths, and a lower one may exist. Moves between sites and conformers are taken to be faster than the step. One calculator jumped between all these structures, which is the likely cause of any warning on its trajectory's energy.", "known_errors": ["Against 15 barriers of small molecules on Ru, Rh, Ir and NiAl, derived from measurements (three are those of functionals that match molecular beams, one of them RPBE), the mean absolute error was 0.41 eV (46% of the mean size) in rev-vdW-DF2, 0.50 (55%) in r²SCAN+rVV10, 0.35 (39%) in optB88-vdW and 0.16 (18%) in RPBE. On average rev-vdW-DF2 put the 7 from the gas 0.56 eV (77%) too low, the 5 splittings on the surface 0.29 eV (31%) too low and the 3 recombinations 0.28 eV (22%) too high. In rev-vdW-DF2, 29 differences between them of over 0.2 eV (0.87 on average) were 58% off, and 86% had the right sign. So rev-vdW-DF2 missed our pass mark (0.2 eV and 25%, with differences under 50% off and 85% right in sign). RPBE met it. Trends between faces are barely tested. No measured case had a halogen, a precursor or a large ligand, or was on Mo or a silicide.", "A random 162 steps were searched again on PET-MAD alone, about three times as hard and from another seed. In rev-vdW-DF2 its top was over 0.1 eV lower (about 14% of a typical barrier) in 24, and that much higher in 11. Only 10 of the lower ones were converged saddles that lead to the products, and those were at most 0.5 eV lower.", "As a test of the program alone, VASP made r²SCAN+rVV10 single points on the same structures for 1099 steps of smaller fragments without spin. Its barriers differed from our DFT code's by a mean 0.004 eV (0.6% of their mean size), and by at most 0.03."], "outcome": "The top is a saddle that was converged on DFT's forces, with a negative curvature along its mode. DFT relaxations from its two sides gave the structures before and after it. Those could stop at 0.05 eV/Å, so either may be a shelf and no true minimum.", "top_above_the_reactants_eV": {"rev-vdW-DF2": 1.29, "r²SCAN+rVV10": 1.25, "optB88-vdW": 1.33, "RPBE": 1.4, "range": "0.15 eV, 11% of their mean size (0.08 eV without RPBE)"}, "reaction_energy_eV": {"rev-vdW-DF2": 0.49, "r²SCAN+rVV10": 0.44, "optB88-vdW": 0.48, "RPBE": 0.42, "range": "0.07 eV, 15% of their mean size (0.05 eV without RPBE)", "signs": "agree"}, "rates": {"about": "By transition-state theory, at kT/h over the highest in free energy of the top and the two sides, with no tunnelling, diffusion or count of equivalent paths. Where two fragments meet, a constant is per site, and is to be multiplied by both coverages. The adsorbate's atoms vibrate harmonically on a rigid slab, with imaginary modes and those under 50 cm⁻¹ raised to that, which understates the entropy of what is loosely bound.", "°C": [200, 300, 400], "forward": {"rev-vdW-DF2_zero_point_change_to_the_top_eV": -0.21, "rev-vdW-DF2_prefactor_over_the_top_at_300_°C_per_s": "3.0e+12", "log10_rate_constant_per_s": {"rev-vdW-DF2": [0.9, 3.0, 4.4], "r²SCAN+rVV10": [1.3, 3.3, 4.7], "optB88-vdW": [0.5, 2.6, 4.1], "RPBE": [-0.2, 2.0, 3.6], "range": [1.5, 1.3, 1.1], "range_without_RPBE": [0.8, 0.7, 0.6]}}, "backward": {"rev-vdW-DF2_zero_point_change_to_the_top_eV": -0.06, "rev-vdW-DF2_prefactor_over_the_top_at_300_°C_per_s": "3.3e+12", "log10_rate_constant_per_s": {"rev-vdW-DF2": [4.5, 5.9, 7.0], "r²SCAN+rVV10": [4.4, 5.8, 6.9], "optB88-vdW": [4.0, 5.5, 6.6], "RPBE": [2.7, 4.4, 5.7], "range": [1.8, 1.5, 1.3], "range_without_RPBE": [0.5, 0.4, 0.4]}}}, "in_rev-vdW-DF2": {"apart": {"NH2N*": "N to 3 Cu", "H*": "H to 3 Cu", "NHN*": "N to 2 Cu"}, "along_the_path": {"before": {"eV_against_the_top_on_the_structures_mesh": -1.26, "parting_N2–H3_Å": 1.02, "bonded": "N to 3 Cu"}, "top": {"eV_against_the_top_on_the_structures_mesh": 0.0, "parting_N2–H3_Å": 1.53, "bonded": "N to 3 Cu; N to 1 Cu; H to 1 Cu"}, "after": {"eV_against_the_top_on_the_structures_mesh": -0.77, "parting_N2–H3_Å": 3.57, "bonded": "N to 2 Cu; H to 3 Cu"}}, "at_the_top": {"bonds_to_the_slab_Å": {"N1–Cu(s)": [1.93, 1.98, 2.19], "N2–Cu(s)": [2.24], "H3–Cu(s)": [1.85]}, "own_bonds_Å": {"N1–N2": 1.29, "N2–H4": 1.04}, "bader_charge_e": -0.63, "bader_charges_e": {"N1": -0.54, "N2": -0.44, "H3": -0.0, "H4": 0.35}, "work_function_eV": {"clean": 5.02, "with_it": 4.76}, "d_band_centre_of_the_bonded_atoms_when_clean_eV": -2.44, "largest_move_of_a_slab_atom_Å": 0.16, "wavenumbers_cm-1": "1198i 157 162 298 314 366 565 722 1047 1189 1308 3111", "structure_Å": "N1 0.00 0.00 1.36; N2 1.04 0.32 2.05; H3 2.34 0.16 1.28; H4 0.99 1.27 2.49; Cu(s) 0.02 -1.42 0.06; Cu(s) -1.27 0.91 0.15; Cu(s) 1.36 0.95 -0.07"}}, "run_times": ["a search for a fragment's poses with the learned potential PET-MAD (68 atoms): 132 s on 16 vCPUs (AMD EPYC).", "a search for a step's saddles with the learned potential PET-MAD (68 atoms): 815 s on 16 vCPUs (AMD EPYC).", "rev-vdW-DF2 search for a saddle and its ends in our DFT code, with the learned potential PET-MAD choosing the steps (68 atoms): 809 s on 16 vCPUs (AMD EPYC).", "rev-vdW-DF2 relaxation of a slab in our DFT code (64 atoms): 33 s on 16 vCPUs (AMD EPYC).", "rev-vdW-DF2 single point on a slab in our DFT code, with a search for lower electronic states, 3 runs (64 to 68 atoms): 61 to 339 s each on 16 vCPUs (AMD EPYC, Intel Xeon).", "r²SCAN+rVV10 single point on a slab in our DFT code, with a search for lower electronic states, 2 runs (64 to 68 atoms): 156 to 374 s each on 16 vCPUs (AMD EPYC, Intel Xeon).", "optB88-vdW single point on a slab in our DFT code, with a search for lower electronic states, 2 runs (64 to 68 atoms): 51 to 197 s each on 16 vCPUs (AMD EPYC, Intel Xeon).", "RPBE single point on a slab in our DFT code, with a search for lower electronic states, 2 runs (64 to 68 atoms): 42 to 92 s each on 16 vCPUs (AMD EPYC, Intel Xeon).", "searches for saddles and their ends with a learned potential, and not DFT (68 atoms): 21 s on one shared H100.", "rev-vdW-DF2 force constants of an adsorbate by finite differences in our DFT code (68 atoms): 261 s on 16 vCPUs (AMD EPYC)."]}